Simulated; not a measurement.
{"material": "amorphous Si₇₃H₂₇ at 2.288 g/cm³", "nominal_atomic_percent": {"H": 27.0, "Si": 73.0}, "how_its_cells_were_made": "Learned potentials (NEPs) cooled 6 melts of about 126 atoms (starting temperature 1700 to 2100 K) at 4.7 to 280 K/ps, at the stated density. Of several coolings of each, the amorphous one of lowest energy was annealed by the learned potential PET-MAD. The amorphous ones were 5 from NEP89 and 1 from the NEP fitted to PBEsol. VASP, in r²SCAN+rVV10 without spin, then relaxed each glass's atoms at 0 K. Springs hindered gas molecules from forming while it was hot. The density is an input. So fast a quench leaves far more dangling bonds than a real film has, and the composition may really crystallise or unmix.", "cell": "Number 2 of 6. One cell's values scatter about the glass's.", "atoms_in_the_cell": {"H": 34, "Si": 92}, "structure": {"method": "A learned potential's quench, last relaxed in r²SCAN+rVV10 by our DFT code.", "cubic_cell_side_angstrom": 12.386, "positions_angstrom": {"H": [[8.07, 6.17, 5.11], [12.17, 0.12, 10.87], [3.1, 6.69, 0.76], [6.81, 6.23, 3.23], [9.89, 3.1, 11.96], [8.91, 8.3, 1.53], [2.13, 8.52, 0.98], [5.52, 10.53, 2.91], [11.09, 3.07, 3.93], [12.25, 7.95, 5.04], [9.04, 2.06, 2.0], [8.34, 10.03, 0.89], [11.86, 5.52, 5.0], [7.88, 6.12, 1.39], [5.29, 5.82, 0.35], [7.36, 9.45, 2.85], [10.29, 7.04, 4.89], [7.89, 8.47, 8.57], [11.11, 7.55, 1.86], [4.4, 1.27, 8.21], [2.16, 2.61, 8.99], [9.74, 8.2, 10.0], [9.35, 5.94, 3.0], [8.31, 0.8, 8.0], [11.67, 5.92, 2.7], [5.9, 7.89, 1.8], [5.99, 8.27, 4.21], [4.23, 9.18, 1.51], [9.96, 9.36, 11.75], [6.21, 5.14, 5.5], [0.89, 6.23, 0.88], [1.92, 9.17, 11.17], [1.11, 10.7, 0.24], [7.37, 1.54, 9.89]], "Si": [[6.96, 7.72, 11.35], [0.26, 6.56, 11.95], [11.61, 1.93, 8.66], [5.32, 6.96, 7.72], [11.67, 9.27, 5.43], [1.93, 0.43, 1.98], [9.67, 3.18, 9.36], [11.99, 0.37, 5.21], [4.36, 10.98, 3.73], [8.2, 0.1, 3.22], [0.39, 5.32, 8.06], [8.41, 8.96, 3.77], [5.32, 10.23, 9.0], [11.36, 12.14, 12.08], [10.46, 10.03, 3.58], [1.96, 8.75, 8.17], [4.86, 2.77, 11.05], [0.99, 10.91, 5.29], [2.98, 2.56, 2.37], [1.46, 8.91, 2.24], [11.57, 8.96, 1.91], [11.28, 0.0, 7.41], [8.2, 3.81, 7.59], [10.22, 4.11, 0.65], [3.87, 6.4, 6.04], [3.03, 10.78, 8.7], [10.03, 8.81, 7.05], [6.82, 3.7, 11.88], [7.95, 11.46, 1.03], [10.68, 10.47, 8.55], [8.74, 3.52, 2.29], [2.38, 11.46, 0.12], [4.26, 9.98, 5.79], [8.38, 8.81, 9.94], [4.51, 3.92, 9.04], [8.3, 2.16, 10.92], [11.94, 3.43, 6.95], [4.65, 3.97, 3.22], [12.14, 8.59, 8.97], [3.87, 6.14, 3.69], [1.02, 3.54, 3.16], [12.15, 3.02, 1.25], [10.6, 12.36, 3.37], [0.52, 8.66, 11.12], [2.76, 11.69, 6.61], [10.37, 6.16, 12.0], [6.48, 3.44, 1.83], [5.36, 3.91, 5.44], [6.8, 2.41, 6.37], [0.31, 5.65, 3.77], [3.85, 5.61, 0.05], [7.87, 11.52, 5.38], [12.01, 0.75, 1.65], [0.99, 5.06, 10.34], [1.1, 3.16, 11.69], [10.0, 4.72, 6.37], [9.14, 0.15, 11.75], [8.5, 7.22, 0.61], [5.77, 0.87, 7.77], [1.93, 5.13, 6.31], [5.7, 11.98, 0.67], [9.77, 3.64, 4.33], [6.47, 5.11, 8.54], [4.57, 0.89, 4.18], [5.76, 7.27, 3.14], [2.92, 1.54, 5.83], [6.61, 12.05, 9.48], [9.74, 5.51, 9.86], [3.22, 3.38, 0.22], [2.11, 10.88, 3.23], [5.69, 12.1, 5.83], [3.54, 3.58, 6.92], [1.88, 7.34, 3.87], [9.02, 6.8, 4.16], [8.63, 1.81, 5.11], [5.04, 0.49, 11.0], [2.74, 12.33, 10.41], [1.29, 1.75, 9.87], [4.94, 8.85, 10.85], [8.0, 9.32, 6.01], [3.26, 5.52, 10.19], [7.44, 5.6, 10.55], [0.79, 2.37, 5.2], [10.81, 6.71, 8.03], [5.99, 9.08, 7.09], [9.15, 0.46, 6.83], [4.28, 10.12, 0.37], [2.59, 8.3, 5.92], [3.67, 7.55, 9.32], [11.29, 9.85, 12.22], [8.75, 11.1, 9.93], [6.12, 1.18, 2.44]]}}, "density": {"method": "It's an input.", "g_per_cm3": 2.29}, "pressure": {"method": "The static pressure at that density, in r²SCAN+rVV10 by our DFT code.", "known_error": "It was within 1.5 GPa of VASP's in 19 films. It depends on the quench, and isn't a prediction of a deposited film's stress.", "gpa": 4.8}, "thermal_conductivity": {"method": "Calculated by the harmonic theory of Allen and Feldman, in r²SCAN+rVV10 without spin, by our plane-wave PAW DFT code. That relaxed the cell's atoms again at its volume, to 0.003 eV/Å, and found its force constants by perturbation theory, at 500 eV and the k-point (¼, ¼, ¼). They were interpolated to 4×4×4 wavevectors. The long-ranged forces of the Born charges are left out in this cell, where the filled and empty levels at that k-point, which may be a defect's, lie within 0.5 eV, and the levels there are smeared by 0.05 eV. A mode's diffusivity sums its couplings to the others by the heat flux, and we gave that sum's delta function a Gaussian's standard deviation of 1.1 meV, which is four spacings of the lower half of the modes. The modes have Bose–Einstein statistics, and the structure is frozen at every temperature. Anharmonicity, the long free paths of sound waves, any electrons' heat and a film's interfaces are left out.", "known_error": "It failed its check, and can read far too low. For 17 films of silicon nitride, silicon and carbon at room temperature, it gave a median 0.7 of the measured value, and 0.4 to 1.0 for eight in ten. It told them apart no better than one constant does. Hydrogenated silicon came out at a third of the measured value, and a bulk diamond-like carbon at under a tenth. Three carbon films read 0.8 to 1.5 at room temperature, and 0.4 to 0.9 at 100 K.", "cautions": ["Some of these results are doubtful; see the notes after them."], "at_300_k_w_per_m_k": 0.617, "along_x_y_and_z_at_300_k_w_per_m_k": [0.652, 0.6, 0.599], "by_temperature_w_per_m_k": {"100 K": 0.384, "150 K": 0.49, "200 K": 0.553, "250 K": 0.592, "300 K": 0.617, "400 K": 0.646, "500 K": 0.661, "600 K": 0.669}, "notes_on_the_results": {"cautions": ["In this cell, halving or doubling the Gaussian changes the value at 100 K by 16%."]}}, "run_times": ["r²SCAN+rVV10 relaxation, perturbation theory and Allen–Feldman sums in our DFT code (126 atoms): 1,656 s on 16 vCPUs (AMD EPYC)."]}